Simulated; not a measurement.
{"formula": "Y2MnGe4O12", "space_group": "Cmme", "property": "electronic permittivity and Born charges", "method": {"name": "HSE06 perturbation theory, with the ions held, on the structure from r²SCAN+U (U = 1.7 eV on Mn), in its magnetic order", "program": "dft", "known_error": "In our tests of HSE06 on 15 magnetic insulators, beside four in which it gave no value or didn't finish, the electronic permittivity was typically 6% from the measured one, and no crystal's mean error was much over 10%, except in two compounds of Eu, whose values were 20 and 51% too high."}, "notes": ["The indices and the reflectance, at normal incidence, hold well below the gap and above the vibrations, and the polarisability is by Clausius and Mossotti's relation. A single permittivity is a mean over directions, and the single index and the reflectance follow from the mean electronic permittivity. The principal indices are listed lowest first, and the birefringence is their spread.", "Tensors have x along a and y in the plane of a and b, and a Born tensor is that of the atom at its site's listed position, with a row for each direction of the field. An element's sites are numbered in the structure's order.", "The structure's stability wasn't tested in HSE06.", "The remaining notes are on the crystal's structure and ground state.", "In our tests on oxides of divalent Mn or Ni, the gap in r²SCAN with a U was mostly too narrow, by up to 1.8 eV.", "r²SCAN+U can choose the wrong magnetic order, or give one to a crystal that really has none."], "caution": "The crystal's structure or ground state is in some doubt; see the notes after the results.", "structure": {"cell": {"a": 13.959, "b": 14.108, "c": 4.985}, "sites": [["Y", "4a", 0.25, 0, 0], ["Y", "4e", 0.25, 0.25, 0], ["Mn", "4c", 0, 0, 0], ["Ge", "16o", 0.1126, 0.1345, 0.4934], ["O", "8m", 0, 0.1323, 0.6619], ["O", "8n", 0.1242, 0.25, 0.3319], ["O", "16o", 0.1149, 0.0529, 0.2372], ["O", "16o", 0.1966, 0.1328, 0.7493]], "relaxed_in": "r²SCAN+U (U = 1.7 eV on Mn)", "starting_structure": "a calculated one from the Materials Project"}, "values": {"electronic_permittivity": 3.29, "refractive_index": 1.81, "principal_refractive_indices": [1.81, 1.812, 1.822], "birefringence": 0.012, "reflectance_below_the_gap": 0.084, "electronic_polarisability_Å3_per_formula_unit": 25.4, "electronic_permittivity_tensor": [[3.28, 0, 0], [0, 3.32, 0], [0, 0, 3.28]], "born_charges_e": [{"site": "Y1", "mean": 3.88, "tensor": [[3.97, 0, 0], [0, 3.97, 0], [0, 0, 3.71]]}, {"site": "Y2", "mean": 3.9, "tensor": [[3.13, 0, 0.31], [0, 4.18, 0], [0.06, 0, 4.39]]}, {"site": "Mn", "mean": 2.48, "tensor": [[2.66, 0, 0], [0, 2.05, 0.28], [0, 0.09, 2.75]]}, {"site": "Ge", "mean": 3.46, "tensor": [[3.64, 0.21, -0.17], [0.29, 3.59, -0.15], [0.23, 0.12, 3.16]]}, {"site": "O1", "mean": -1.89, "tensor": [[-2.84, 0, 0], [0, -1.37, 0.23], [0, 0.17, -1.46]]}, {"site": "O2", "mean": -2.02, "tensor": [[-1.5, 0, 0.4], [0, -2.92, 0], [0.36, 0, -1.65]]}, {"site": "O3", "mean": -1.95, "tensor": [[-1.94, 0.01, 0.12], [-0.03, -1.88, -0.59], [0.1, -0.56, -2.02]]}, {"site": "O4", "mean": -2.13, "tensor": [[-1.97, -0.19, -0.72], [-0.1, -2.11, -0.08], [-0.71, -0.19, -2.3]]}]}, "ground_state": {"method": "r²SCAN+U", "program": "dft", "energy_above_hull_meV_per_atom": 6, "magnetic_order": "antiferromagnetic", "kind_of_order_is_decided_in_this_method": false}, "notes_on_the_results": {"notes": ["The remaining notes are on the crystal's structure and ground state.", "The magnetic order is undecided, since the lowest states are too close to rank with confidence.", "The gap depends on the order: in r²SCAN+U and on the same k-points, another state, with a net moment of 5.0 μB per formula unit, has a gap that is 0.06 eV narrower."]}, "run_times": {"this_property": ["HSE06 single point (38 atoms, 8 k-points, spin-polarised): 29 s on 16 vCPUs (AMD EPYC).", "HSE06 DFPT permittivity and Born charges with their ground state (38 atoms, 8 k-points, further k-points of its own for the field's response, spin-polarised): 21 min on 32 vCPUs (Intel Xeon).", "Together these used 11 vCPU-hours."]}}